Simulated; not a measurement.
{"formula": "PdP2", "space_group": "C2/c", "property": "barrier to an atom's migration", "of": {"atom": "P", "mechanism": "vacancy", "path": "the easiest"}, "method": {"name": "HSE06 in a supercell, on paths from nudged elastic bands in the learned potential PET-MAD", "program": "Our DFT code, with UPET 0.3.1 and ASE 3.30 for the paths", "known_error": "In our tests on 21 barriers of charged defects in insulators, nearly all of them vacancies, HSE06 missed the measured one by 0.16 eV on average and was too low in 17, where r²SCAN missed by 0.13 eV; none of those defects was neutral."}, "notes": ["The barrier is the least energy, above the lowest form of one isolated vacancy, at which the hops that were found join into an endless path. The energy to make the vacancy, its binding to other defects, and zero-point motion are left out.", "The potential's own figures and the size corrections come from structures that the learned potential PET-MAD relaxed and DFT didn't. The potential was trained on r²SCAN.", "Each energy has its own size correction, for the strain between the defect and its periodic copies, which the potential finds in a cell of 288 atoms.", "HSE06 samples the supercell's whole zone with a mesh of 9 k-points.", "For such a defect a potential can be much farther from DFT than for a simple ion in a salt.", "The search follows a limited number of forms and hops, and can miss a lower path.", "Fixed settings of the search for hops, unless a run says otherwise: BFGS relaxes the defect's forms to 0.015 eV/Å or for 150 steps, whichever comes first. Each hop is first relaxed halfway along, in up to 5 of the roomiest ways past the atoms in between. Only hops that may bear on a barrier, and a few more, get a band, by one of those ways. Another way gets one only if its middle lies below that band's top, so a lower way can be missed. A band starts with 5 to 9 images between its ends, and has springs of 1 eV/Å² and the improved tangent. FIRE moves it to 0.3 eV/Å or for 25 steps, and then, with its top image climbing and looser limits for the others, to 0.04 eV/Å or for 80 steps. A band that passes a resting place is split there. A top image that hasn't settled is then moved on its own, by BFGS. A hop is given up if its ends relax to other places, if over 0.12 eV/Å is left on its top image, or if an atom jumps over 2.2 Å between images. In a larger cell BFGS relaxes each form and saddle to 0.01 eV/Å or for 110 steps, with a saddle kept from moving along its unstable mode, or along its band if none is found. It counts as lost there if its fastest atom's distance to one of its 4 nearest neighbours changes by over 0.3 Å. Any band still running 120 minutes into the search is stopped, and so is any relaxation at 180 minutes.", "Fixed settings of the denser bands in PET-MAD: up to 12 hops that still have no saddle, and may decide the easiest path or the barrier that was asked for, get such bands from two starts, and keep the lower. Those have 7 to 35 images between their ends, whatever number the run has set, and springs of 5 eV/Å². FIRE moves them whole for up to 250 steps, and only then do their top images climb, by BFGS. They are given up 220 minutes into the search, and in this potential the search's other two limits on time are 180 minutes longer than usual.", "Fixed settings of DFT's correction of a hop: it takes up to 10 quasi-Newton steps, which start from the potential's force constants and move no atom over 0.2 Å. They end once the next is predicted to change the energy by under 0.02 eV, or 0.06 after the last that is allowed, and that change is added. A saddle whose first forces reach 0.15 eV/Å (rms) is also tested by a step off it, if any step is left. HSE06 takes its own such steps after the semilocal functional's, from that one's geometry and force constants wherever it has settled the cell."], "structure": {"cell": {"a": 6.894, "b": 5.864, "c": 5.887, "beta": 121.67}, "sites": [["Pd", "4c", 0.25, 0.25, 0], ["P", "8f", 0.1862, 0.1241, 0.334]], "relaxed_in": "r²SCAN", "starting_structure": "a calculated one from the Materials Project"}, "values": {"barrier_eV": 1.05, "path_crosses_the_crystal": "along [101]", "hops_calculated_in_DFT": [{"between": "two P sites", "length_Å": 2.23, "saddle_above_the_lowest_form_eV": 1.05}], "neighbours_of_the_moving_atom": {"at_the_limiting_saddle": "2 Pd at 2.63 to 2.76 Å and 3 P at 2.50 to 2.92 Å", "nearest_other_atom_there": "Pd at 3.10 Å", "nearest_Pd_there_had_they_not_moved": "2.68 to 2.81 Å", "nearest_Pd_when_it_is_on_its_lattice_site": "2 at 2.35 Å"}, "size_correction_in_the_barrier_eV": -0.04, "by_the_learned_potential_alone": {"barrier_eV": 0.82, "energies_along_the_limiting_hop_without_size_correction_eV": [0.0, 0.11, 0.58, 0.87, 0.59, 0.12, 0.01], "limiting_hop_bows_by_Å": 0.4}}, "ground_state": {"method": "r²SCAN", "program": "our DFT code", "energy_above_hull_meV_per_atom": 0, "magnetic_order": "none"}, "repeats": [{"of": "a search for hops corrected in HSE06", "report": ["Barrier for P by vacancies in a neutral cell, with the same supercell's vacancy and saddle calculated again in HSE06 by VASP, and not relaxed again: 1.05 eV. VASP ran at one k-point, where it puts the saddle 1.23 eV up and our DFT code 1.23, and their difference was added to our DFT code's barrier on its mesh. The barrier includes the same −0.04 eV for the cell's size, from structures that the potential relaxed and DFT didn't.", "Only the energies of the lowest vacancy and the limiting saddle were repeated, at one k-point, on our DFT code's structures. The hops, and any correction for the cell's size, come from structures that the potential relaxed and DFT didn't."], "run_times": {"this_calculation": ["Our DFT code, HSE06 single point, 2 runs (47 atoms, 1 k-point, spin-polarised): 53 to 54 s each on 16 vCPUs (AMD EPYC)."]}}], "notes_on_the_results": {"notes": ["The supercell has 48 atoms and repeats every 9.1 Å, with the crystal's lattice held. The supercell is neutral, but its vacancy may pass charge to the crystal's bands, and a real one may be charged. The lattice is r²SCAN's, and HSE06's own could give another barrier.", "The path also needs 1 other kind of hop, with a lower saddle, which this calculation left to the potential.", "For comparison, r²SCAN by our DFT code puts the limiting saddle 0.93 eV above the same form of the vacancy, with the same correction for the cell's size, where HSE06 has 1.05.", "The supercell's net moment is 1.0 μB with the vacancy at rest, and 1.0 at the saddle. Each was started from one pattern of spins, and other states of the spins or orbitals, which weren't searched, could shift the barrier.", "On the vacancy as r²SCAN had relaxed it, HSE06 found forces of 0.06 eV/Å (rms), for which the change from relaxing, under 0.02 eV, was only estimated. On the saddle as r²SCAN had relaxed it, HSE06 found forces of 0.09 eV/Å (rms), and took 1 step, which moved atoms by up to 0.11 Å.", "Of 13 candidate hops, the potential has a finished band for 8. With no correction for the cell's size, it has the limiting hop's top at 0.87 eV. The lowest hops that this calculation left to the potential are one of 2.21 Å along [201], with its top at 0.22 eV; one of 3.47 Å along ⟨212⟩, at 1.80 eV; one of 3.28 Å along ⟨012⟩, at 2.30 eV. Those with no finished band include one of 4.70 Å, whose roughly relaxed middle lies at 2.85 eV.", "HSE06's barrier was sought only for the easiest path. In the semilocal functional, the easiest path takes 0.93 eV, and joining hops into one network in all three directions takes 2.81 eV, by a calculation that rests partly on structures which only the potential relaxed.", "In the supercell the potential has 0.87 eV for the saddle that limits its own easiest path, and on the same structures, with no atom moved, a second potential, PET-OMat, has 0.91 eV.", "The remaining notes are on the crystal's structure and ground state.", "At its size, the gap in r²SCAN is typically 20 to 40% too narrow, by our tests, and can be under half the real one."]}, "run_times": {"this_property": ["Our DFT code, HSE06 single point, 4 runs: from 8 s (6 atoms, 75 k-points) to 3.2 min (47 atoms, 9 k-points, spin-polarised) on 16 vCPUs (AMD EPYC), summing to 9.3 min.", "Our DFT code, r²SCAN single point (6 atoms, 75 k-points): 7 s on 4 vCPUs (AMD EPYC).", "Our DFT code, r²SCAN single point, 4 runs (47 atoms, 9 k-points, spin-polarised): 19 to 29 s each on 16 vCPUs (AMD EPYC), summing to 1.7 min.", "The learned potential PET-MAD, relaxations and nudged elastic bands for a vacancy's hops, then single points of the smaller cell in PET-OMat (47 atoms, at least 8 paths, minima and saddles relaxed again with 287 atoms): 15 min on 16 vCPUs (AMD EPYC).", "The learned potential PET-MAD, finite-difference Hessian to precondition DFT's steps, 2 runs (47 atoms): 38 to 40 s each on 4 vCPUs (AMD EPYC).", "Together these used 7.0 vCPU-hours."]}}